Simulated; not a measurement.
{"formula": "Mg2Ge", "space_group": "Fm-3m", "property": "the gap in a hybrid that is tuned to an exact condition in this crystal", "method": {"name": "an optimally tuned hybrid, starting from the crystal as relaxed in r²SCAN", "program": "Our DFT code; Quantum ESPRESSO 7.5 and the patched development version 8.0dev_s227 for the tuning; Wannier90 4.0.3", "run_in": "an optimally tuned hybrid with spin–orbit coupling", "in_general": "It is a PBE-based variant of Wing et al.'s hybrid (arXiv:2012.03278). Exact exchange has a share 1/ε∞ at long range. At short range it is tuned until removing an electron from a valence Wannier function costs its level's depth. Elements beyond Ni bring spin–orbit coupling. On 16 simple solids' measured cells, ours missed measured gaps by 0.13 eV on average, 0.4 at worst, allowing for omitted zero-point motion. Quantum ESPRESSO gives the energies, Wannier90 the function, pydefect the images' term and our DFT code the bands. Our own scripts find the share and the function's level and spread, and take spin–orbit coupling and off-mesh edges from a simpler hybrid.", "caveats": ["With r²SCAN's permittivity in place of a hybrid's, this version's gaps lay 0.1 eV under the published method's on average in 16 solids, and 0.3 eV under at most."]}, "notes": ["The crystal as relaxed in r²SCAN was calculated, with no atom moved, in a hybrid based on PBE whose share of exact exchange changes smoothly with the distance between electrons, from one value to another, and is half-way at 1.3 Å. That distance, set by a range parameter of 0.2 per bohr, is held fixed. Quantum ESPRESSO and Wannier90 tuned the share, and our DFT code gave the bands.", "The share at short range was tuned on a Wannier function of the topmost isolated valence bands (3 per formula unit), the one whose mean level was highest in a first trial. Its centre is at Ge, and its spread is 4.48 Å²."], "structure": {"cell": {"a": 6.367}, "sites": [["Mg", "8c", 0.25, 0.25, 0.25], ["Ge", "4a", 0, 0, 0]], "relaxed_in": "r²SCAN", "starting_structure": "a measured one from the Crystallography Open Database"}, "values": {"band_gap_by_the_optimally_tuned_hybrid_in_eV": 0.46, "excess_of_the_least_direct_gap_over_the_band_gap_by_the_optimally_tuned_hybrid_in_eV": 1.15, "tuned_share_of_exact_exchange_at_short_range_in_%": 20.6, "spread_of_the_Wannier_function_that_it's_tuned_on_in_Å²": 4.48}, "notes_on_the_results": {"notes": ["At long range the share is 7.7%, the inverse of the electronic permittivity, which by perturbation theory in r²SCAN is 13.0.", "In exact theory, taking an electron out of the highest filled level costs just that level's depth. A solid's bands are too spread out to show whether a hybrid obeys this, so it is asked of the function. In a cell of 39 atoms, with 0.17 eV added for the hole's periodic images, taking the electron out cost 0.02 eV more than the depth at a share of 19%, and 0.02 eV less than the depth at a share of 23%. A straight line through those gives the tuned share, 20.6%. An error of a tenth in the images' term would move that by 1.8 points.", "Band gap in the tuned hybrid, with spin–orbit coupling: 0.46 eV, indirect, from Γ to X. The least direct gap is 1.61 eV, at Γ. Without the coupling the band gap is 0.53 eV."]}, "run_times": {"this_calculation": ["Our DFT code, r²SCAN DFPT permittivity and Born charges with their ground state (3 atoms, 6×6×6 k-mesh, 8×8×8 non-uniform k-mesh for the field's response in a reduced basis): 30 s on 4 vCPUs (Intel Xeon).", "pydefect, image-charge correction: 2 s on 4 vCPUs (AMD EPYC).", "Our DFT code, PBE-based global hybrid single point (3 atoms, 6×6×6 k-mesh): 4 s on 16 vCPUs (Intel Xeon).", "Our DFT code, PBE-based global hybrid single point with band energies (3 atoms, 6×6×6 k-mesh, bands at 1 k-point): 5 s on 16 vCPUs (Intel Xeon).", "Our DFT code, range-separated hybrid single point (3 atoms, 6×6×6 k-mesh): 4 s on 16 vCPUs (Intel Xeon).", "Our DFT code, r²SCAN+SOC single point with band energies (3 atoms, 6×6×6 k-mesh, with a search for the band edges over many further k-points): 10 s on 4 vCPUs (Intel Xeon).", "Our DFT code, PBE-based global hybrid+SOC single point (3 atoms, 6×6×6 k-mesh): 20 s on 16 vCPUs (Intel Xeon)."]}}